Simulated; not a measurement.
{"formula": "Rb2GeSe3", "space_group": "P-1", "property": "relaxed structure and formation energy", "method": {"name": "r²SCAN+rVV10", "program": "dft"}, "notes": ["A learned potential took the relaxation's first steps, and DFT finished it. No distortion of lower symmetry was looked for, except any that an order of spins or orbitals brings, so the crystal may be unstable against one.", "The hull is built from a list of measured and predicted phases of these elements, in the same method. Most of those were relaxed by a learned potential and then loosely by DFT, which in a few left the potential's cell as it was.", "A label such as Rb1 counts that element's sites, in the structure's order.", "The formation energy is relative to bcc Rb, diamond Ge and trigonal Se.", "The gap in r²SCAN+rVV10 is typically 20 to 30% too narrow, by our tests."], "structure": {"cell": {"a": 7.093, "b": 7.648, "c": 8.904, "alpha": 73, "beta": 69.21, "gamma": 64.65}, "sites": [["Rb", "2i", 0.0865, 0.1957, 0.1319], ["Rb", "2i", 0.3342, 0.5563, 0.3174], ["Ge", "2i", 0.372, 0.0546, 0.6865], ["Se", "2i", 0.173, 0.3748, 0.7242], ["Se", "2i", 0.2687, 0.971, 0.4894], ["Se", "2i", 0.3869, 0.8136, 0.9129]], "relaxed_in": "r²SCAN+rVV10", "before_relaxation": {"source": "a calculated one from the Alexandria database", "space_group": "P-1", "cell": {"a": 7.227, "b": 7.891, "c": 9.133, "alpha": 74.56, "beta": 69.92, "gamma": 65.59}, "sites": [["Rb", "2i", 0.0975, 0.1982, 0.1218], ["Rb", "2i", 0.3341, 0.5491, 0.3192], ["Ge", "2i", 0.3711, 0.0565, 0.6814], ["Se", "2i", 0.1797, 0.3697, 0.7206], ["Se", "2i", 0.2706, 0.9739, 0.4832], ["Se", "2i", 0.3785, 0.8242, 0.9015]]}}, "values": {"formation_energy_eV_per_atom": -1.026, "energy_above_hull_meV_per_atom": 0, "cohesive_energy_eV_per_atom": 3.33, "band_gap_eV": 1.91, "gap_is_direct": false, "least_direct_gap_eV": 2.01, "density_g_per_cm3": 3.97, "volume_Å3_per_atom": 33.54, "magnetic_order": "none", "dimensions_of_bonding": 3, "is_polar": false, "nearest_neighbours_Å": {"Ge–Se": 2.3, "Rb–Se": 3.38}, "neighbours": {"Rb1": "7 Se at 3.38 to 3.68 Å", "Rb2": "7 Se at 3.44 to 4.10 Å [2 more Se at 4.42 to 4.46 Å]", "Ge": "4 Se (2 at 2.30, 1 at 2.43 and 1 at 2.45 Å) [GeSe₄ tetrahedron, angles 94 to 118°]", "Se1": "1 Ge at 2.30 Å and 5 Rb at 3.38 to 3.63 Å", "Se2": "2 Ge at 2.43 and 2.45 Å (86° apart) and 4 Rb at 3.55 to 4.10 Å", "Se3": "1 Ge at 2.30 Å and 5 Rb at 3.44 to 3.58 Å"}, "shortest_distances_of_other_pairs_Å": {"Ge–Ge": 3.33, "Rb–Ge": 3.99}, "lowest_mixture_of_other_formulas": [{"formula": "Rb4GeSe4", "space_group": "P-43n", "share_of_atoms": 0.5, "formation_energy_eV_per_atom": -1.191, "structure_is_by_analogy": true}, {"formula": "Rb2Ge2Se5", "space_group": "C2/c", "share_of_atoms": 0.5, "formation_energy_eV_per_atom": -0.811, "structure_is_from": "the Materials Project"}], "energy_above_that_mixture_meV_per_atom": -24}, "measured": ["Measured on Rb2GeSe3 (C2/m): volume 33.99 Å³/atom (diffraction)."], "notes_on_the_results": {"notes": ["Through its 4 Se, Ge shares an edge with 1 Ge. That count leaves out Rb.", "Another structure of this formula, a measured one (COD 8104146) in space group C2/m, is level with the crystal, and has nearly the same volume.", "No moments survive from a start with parallel spins.", "The band gap is indirect, from Γ to the zone-boundary point k = (0, 0.5, 0). The least direct gap lies at the zone-boundary point k = (0, 0.5, 0). Here k is in the reciprocal axes of the conventional cell."], "on_the_method": {"known_error": "On compounds with a large volume per atom in our tests, it missed measured formation enthalpies by 0.06 eV per atom and volumes by 1.7% on average. Its competing phases and elements may have used any of our builds. Put on one zero, their energies agreed within 0.13 meV per atom in nine of ten, but about one magnetic run in fifty ended in another state."}}, "run_times": {"relaxation_and_ground_state": ["The learned potential PET-MAD, first guess at the structure, which DFT may not use (12 atoms): 9 s on 4 vCPUs (Intel Xeon).", "r²SCAN+rVV10 single point, 2 runs (12 atoms): 16 s (36 k-points, spin-polarised) and 24 s (120 k-points) on 16 vCPUs (Intel Xeon).", "r²SCAN+rVV10 relaxation (12 atoms, 36 k-points, 6 steps): 15 s on 16 vCPUs (Intel Xeon).", "r²SCAN+rVV10 single point with band energies, 3 runs (12 atoms, 36 k-points): from 10 s (bands at 52 k-points) to 24 s (bands at 105 k-points) on 16 vCPUs (Intel Xeon), summing to 46 s.", "Together these used 28 vCPU-minutes."]}}